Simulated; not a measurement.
{"formula": "SrRhIr2Ga4", "space_group": "R-3m", "property": "optical response and colour of a metal", "method": {"name": "r²SCAN", "program": "dft", "known_error": "In our tests on 21 metals, its reflectance near 633 nm missed the measured one by 4 percentage points in the median, but by 19 to 28 in copper, TiN and AuAl₂, and in an earlier test by 38 in VN."}, "notes": ["The spectrum is that of independent particles, without local fields or spin–orbit coupling. The free electrons' damping isn't calculated, but taken as 0.1 eV. The transitions between bands are smeared by 0.1 eV, and their lifetimes, which would smooth peaks and dips, are left out.", "A reflectance is a flat surface's at normal incidence, and the colour is that of its mirror reflection in daylight. They and ε are means over polarisations. The film is free-standing and has that mean ε, and the sunlight is AM1.5G. The sphere is far smaller than the wavelength, and a value for a range is a mean over photon energy. The dip is the lowest clear local minimum from 390 to 750 nm, and its place is only rough.", "The lowest plasmon is taken as the first energy at which ε₁ rises through zero with an ε₂ under 2, or under 5 if that zero is sharp. The strongest peak of energy loss can lie far higher. Over 8 eV ε₁ often grazes zero, so the plasmon can be many eV wide, and another zero could have counted. Its energy hasn't been tested against measurement."], "structure": {"cell": {"a": 4.225, "c": 27.51}, "sites": [["Sr", "3a", 0, 0, 0], ["Rh", "3b", 0, 0, 0.5], ["Ir", "6c", 0, 0, 0.2313], ["Ga", "6c", 0, 0, 0.1334], ["Ga", "6c", 0, 0, 0.4081]], "relaxed_in": "r²SCAN", "starting_structure": "a calculated one from the Alexandria database"}, "values": {"unscreened_plasma_energy_of_free_electrons_eV": 3.64, "least_unscreened_plasma_energy_over_polarisations_eV": 1.91, "polarisation_of_plasmon_and_onset": "across c", "lowest_plasmon_eV": 16.23, "interband_onset_eV": null, "reflectance_percent": {"450 nm": 44, "550 nm": 54, "633 nm": 55, "650 nm": 54}, "permittivity_at_633_nm": {"ε1": 2.0, "ε2": 21}, "dip_in_reflectance": {"wavelength_nm": 430, "reflectance_percent": 42}, "interband_ε2": {"0.5 eV": 50, "0.75 eV": 36, "1 eV": 23, "1.25 eV": 17, "1.5 eV": 19, "2 eV": 21, "3 eV": 12, "5 eV": 5.1}, "colour_CIELAB": {"L*": 78, "a*": -3, "b*": 9, "C*": 9}, "sunlight_absorbed_by_an_opaque_piece_percent": 46, "daylight_through_a_10_nm_film_percent": 26, "width_of_hyperbolic_range_eV": 0.0, "absorption_of_a_small_sphere_in_water_um2_per_um3": {"400 to 700 nm": 17, "700 to 1350 nm": 5.2}, "mean_interband_ε2_from_800_to_2500_nm": 27}, "ground_state": {"method": "r²SCAN", "program": "dft", "energy_above_hull_meV_per_atom": 62, "magnetic_order": "none"}, "notes_on_the_results": {"notes": ["The free electrons' plasma energy is 3.64 eV (4.2 across c and 1.9 along c). The plasmon is given for light polarised across c, where the crystal conducts best. That polarisation's ε₁ first rises through zero at 4.53 eV, but with an ε₂ of 5.2 that is too damped to count as a plasmon. The lowest zero that is sharp, or has little loss, is the plasmon at 16.23 eV.", "For light polarised across c, the ε₂ of the transitions between bands is already over 1 at 0.3 eV, the lowest energy that is looked at, so no onset is given. A clear window, in which it stays under 1 just above the plasmon, is looked for only where the plasmon lies under 5 eV.", "At 633 nm, by axis, ε is −2.5 + 19i across c and 11 + 25i along c. Depending on the polarisation, it reflects 56% across c and 52% along c, a contrast of 3 points by the unrounded values.", "Between 0.5 and 5 eV, a small sphere of it in water absorbs with its most prominent peak at 4.44 eV, where its cross-section for each volume is 58 μm² per μm³ and ε is −0.65 + 5.5i for the polarisation that absorbs most. The sphere's plasmon needs ε₁ near −3.5 and a small ε₂.", "From 0.46 eV to 4.53 eV, ε₁ is negative for one polarisation and positive for another, and that is the widest of several such stretches. But to count as hyperbolic it has to be larger in size than ε₂ in both, and no such range is 0.05 eV wide. Within that stretch it comes nearest at 0.96 eV, where ε is −19 + 34i across c and 9.9 + 11i along c."]}, "run_times": {"this_property": ["r²SCAN single point with independent-particle optics (8 atoms, 400 k-points, 121 bands, k·p interpolation between the k-points): 84 s on 4 vCPUs (AMD EPYC)."]}}